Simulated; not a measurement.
{"material": "P6₃22 Ni₃N(11-21) on P6/mmm YCu₅(10-10)", "family": "joints between two conductors", "design": {"substrate": "YCu5", "film": "Ni3N", "fit": 1}, "method": "One abrupt interface between two stoichiometric slabs in vacuum, at 0 K, with the film strained to the substrate. Indices are on the axes of each space group's standard setting. Each crystal was relaxed beforehand in r²SCAN+rVV10 in VASP. The learned potential PET-MAD ranked its faces and endings, and with D3 chose the arrangement, and but for magnetic metals and some other magnets set the film's thinning and inner displacements and each slab's far face, which DFT holds as they are. r²SCAN+rVV10 in our DFT code (PAW, 480 eV, dipole correction) relaxed up to 6 Å on each side of the interface, and the same atoms of each slab alone, for up to three pairs of endings. The values are those of the pair with the highest work of separation less the cost of its two cuts, which is the potential's less what the bare slabs gain in DFT.", "check_against_measurements": {"summary": "The works were compared with published values for 30 pairs. The 6 pairs of solid elements, whose values rest on estimated surface energies, were 0.27 J/m² off (root mean square), but the 24 of a metal on a carbide, nitride or boride, mostly measured as liquid drops and then raised by 28% (the median by which the solid metals' calculated surface energies exceed their liquids' measured surface tensions), were 1.3 J/m² too high on average, and their differences hardly beat predicting none (1.15 against 1.26 J/m²). The work functions of 41 faces, nearly all of elements, were 0.31 eV off, and 0.11 eV too low on average. Works between other compounds, and the distance, are unchecked. About a fifth of the library was added after this comparison: most of its magnets, ordered alloys and semimetals, every crystal of over 24 atoms, and those with Pr, Nd or a noble gas.", "properties": {"work of separation": {"bar": "missed, with an error in a change of 1.18 J/m², against a bar of 0.45 and 1.44 for predicting no change", "least_change_taken_as_resolved": "1.45 J/m²"}, "contact potential": {"bar": "missed, with an error in a change of 0.41 eV, against a bar of 0.30 and 0.82 for predicting no change", "least_change_taken_as_resolved": "0.45 eV"}}}, "warnings": ["Nothing tests how far the two crystals would react in time, or whether this interface could be grown. Other faces, endings or oxygen contents can give very different values."], "caution": "Some of these results are doubtful; see the notes after them.", "substrate": {"formula": "YCu5", "space_group": "P6/mmm", "lattice_lengths_A": [4.995, 4.995, 4.01], "face": "(10-10)", "cells_in_the_ending": 1, "outer_planes_before_relaxing": "YCu, Cu at 1.4 Å, Cu₂ at 2.2 Å, Cu at 2.9 Å", "on_the_relaxed_bare_face": "each element's outermost atom lies at a depth of 0.0 Å for Cu and 0.0 Å for Y", "bare_work_function_eV": 3.41}, "film": {"formula": "Ni3N", "space_group": "P6_322", "lattice_lengths_A": [4.57, 4.57, 4.228], "face": "(11-21)", "cells_in_the_ending": 1, "outer_planes_before_relaxing": "Ni₃N, Ni₃ at 0.4 Å, N at 1.2 Å, Ni₃N at 2.1 Å", "on_the_relaxed_bare_face": "each element's outermost atom lies at a depth of 0.0 Å for N and 0.0 Å for Ni", "note": "The lattice lengths are the unstrained crystal's, and the bare levels the strained film's.", "bare_work_function_eV": 5.01}, "fit": "1 cell of Ni₃N(11-21) on 2 of YCu₅(10-10), with [2-1-1-3] along [1-213], in 40.1 Å² and 84 atoms; the film is strained by +3.9% and +1.3% in the plane and −2.1% along its normal", "values": {"work_of_separation_J_per_m2": 3.63, "shortest_distance_across_A": 2.27, "contact_potential_eV": 1.6}, "standard_errors": {"work_of_separation_J_per_m2": 0.05, "contact_potential_eV": 0.1, "shortest_distance_across_A": 0.16}, "definitions": {"work_of_separation_J_per_m2": "The energy to part the interface into two relaxed slabs, with the film still strained.", "shortest_distance_across_A": "The shortest distance between an atom of the substrate and one of the film.", "contact_potential_eV": "The film's work function less the substrate's, on the bare faces that join.", "standard_errors": "Rough allowances for tied endings, a field in a slab, charge in r²SCAN's bands or a semimetal's gap on the k-mesh. They aren't statistical, and leave out the method's own error."}, "search": ["the learned potential PET-MAD, with D3's dispersion, relaxed 32 placings of 4 pairs of endings, and has a work of separation of 3.92 J/m² for this one", "YCu₅ ends, before relaxing and in one cell of its face, in YCu, Cu at 1.4 Å, Cu₂ at 2.2 Å, Cu at 2.9 Å", "Ni₃N ends, before relaxing and in one cell of its face, in Ni₃N, Ni₃ at 0.4 Å, N at 1.2 Å, Ni₃N at 2.1 Å", "Ni₃N is chiral, and the search may have laid it in either hand"], "other_endings": ["in the same DFT with Ni₃N ending in N, Ni₃N at 0.9 Å, Ni₃ at 1.2 Å, N at 2.0 Å, which ranks 0.10 J/m² behind: contact potential +1.80 eV and work of separation 3.52 J/m², with a bare work function of 5.20 eV for Ni₃N and N–Cu nearest across (its joined cell's furthest atom, of Ni, moved 0.27 Å)", "in the same DFT with YCu₅ ending in Cu, Cu₂ at 0.7 Å, Cu at 1.4 Å, YCu at 2.9 Å, which ranks 0.48 J/m² behind: contact potential +0.63 eV and work of separation 3.14 J/m², with a bare work function of 4.38 eV for YCu₅ and N–Cu nearest across (its joined cell's furthest atom, of Ni, moved 0.56 Å)", "another pair of endings ties with the first, in this ranking or in the potential's alone, so its values could have come first"], "bonding": "shortest distance across 2.27 Å (N–Y, the film's atom first); contacts within 1.17 times their covalent radii and 0.7 Å of both atoms' shortest: N–Y 5.0 per nm² at 2.27–2.99 Å, Ni–Cu 22.5 per nm² at 2.39–2.67 Å, Ni–Y 25.0 per nm² at 2.59–3.20 Å", "structure": {"cell_A": [[4.01, 4.995, 0.0], [-4.01, 4.995, 0.0], [0.0, 0.0, 38.4]], "symbols": "Cu Cu Cu Cu Y Cu Cu Cu Cu Cu Y Cu Cu Cu Cu Cu Y Cu Cu Cu Cu Cu Y Cu Cu Cu Cu Cu Y Cu Cu Cu Cu Cu Y Cu N Ni Ni Ni N Ni Ni Ni N Ni Ni Ni N Ni Ni Ni N Ni Ni Ni N Ni Ni Ni N Ni Ni Ni N Ni Ni Ni N Ni Ni Ni N Ni Ni Ni N Ni Ni Ni N Ni Ni Ni", "substrate_atoms": 36, "positions_from_the_learned_potential_A": [[4.0, 4.99, 7.34], [-2.01, 6.2, 8.03], [2.0, 3.79, 8.03], [-0.0, 2.5, 8.51], [4.0, 5.0, 10.06], [2.0, 2.5, 10.09], [0.0, 2.5, 11.53], [2.01, 3.75, 12.22], [-2.01, 6.24, 12.22], [0.0, 4.99, 12.94], [0.01, 2.52, 14.36], [-1.98, 4.99, 14.36], [-0.01, 0.01, 15.74], [-2.01, 6.25, 16.45], [2.03, 3.73, 16.47], [-0.01, 2.54, 17.16], [-3.83, 5.01, 18.63], [1.92, 2.49, 18.59], [-0.01, 4.99, 7.34], [2.0, 6.2, 8.03], [-2.01, 3.79, 8.03], [-0.0, 7.49, 8.51], [-0.01, 5.0, 10.06], [2.0, 7.49, 10.09], [0.0, 7.49, 11.53], [-2.01, 3.75, 12.22], [2.01, 6.24, 12.22], [0.0, 9.99, 12.94], [0.01, 7.48, 14.39], [1.98, 5.0, 14.36], [0.0, 4.99, 15.9], [2.01, 6.23, 16.5], [-2.03, 3.72, 16.45], [-0.01, 7.41, 17.28], [-0.06, 4.96, 18.97], [-1.96, 2.53, 18.61], [0.19, 3.88, 31.06], [1.65, 7.2, 30.34], [-1.28, 7.21, 30.3], [0.2, 2.23, 30.48], [2.92, 5.88, 30.38], [0.16, 9.55, 30.14], [-1.16, 4.61, 30.21], [1.59, 4.53, 30.22], [0.19, 7.83, 29.45], [-2.5, 6.1, 28.52], [2.87, 6.1, 28.5], [0.19, 6.11, 28.55], [-1.15, 4.79, 28.38], [0.18, 3.46, 28.17], [-1.16, 8.44, 28.21], [-2.5, 3.47, 28.18], [0.19, 1.74, 27.37], [1.53, 5.03, 26.59], [-1.17, 5.04, 26.55], [-3.83, 5.03, 26.57], [2.86, 3.7, 26.41], [0.18, 7.35, 26.25], [-1.18, 2.35, 26.27], [1.53, 2.36, 26.22], [0.2, 5.66, 25.43], [-2.5, 3.87, 24.71], [2.81, 3.95, 24.59], [0.14, 3.97, 24.62], [-1.16, 2.58, 24.44], [0.16, 1.25, 24.33], [-1.14, 6.31, 24.32], [1.51, 6.25, 24.21], [0.19, 9.47, 23.53], [1.49, 2.85, 22.76], [-1.05, 2.88, 22.63], [0.13, 7.86, 22.47], [-1.22, 6.54, 22.48], [0.06, 5.22, 22.15], [3.06, 5.23, 22.32], [-2.43, 5.09, 22.56], [0.35, 3.57, 21.48], [1.62, 6.56, 20.9], [-1.75, 6.38, 20.7], [-0.06, 2.16, 20.43], [3.0, 5.51, 20.51], [-0.04, 7.73, 19.85], [-2.05, 3.91, 20.57], [1.94, 3.98, 20.56]], "relaxed_positions_A": [[4.0, 4.99, 7.34], [-2.01, 6.2, 8.03], [2.0, 3.79, 8.03], [-0.0, 2.5, 8.51], [4.0, 5.0, 10.06], [2.0, 2.5, 10.09], [0.0, 2.5, 11.53], [2.01, 3.75, 12.22], [-2.01, 6.24, 12.22], [0.0, 4.99, 12.94], [0.01, 2.52, 14.37], [-1.99, 5.0, 14.36], [-0.01, 0.01, 15.74], [-2.02, 6.25, 16.49], [2.03, 3.75, 16.51], [-0.02, 2.55, 17.18], [-3.84, 5.0, 18.65], [1.9, 2.51, 18.63], [-0.01, 4.99, 7.34], [2.0, 6.2, 8.03], [-2.01, 3.79, 8.03], [-0.0, 7.49, 8.51], [-0.01, 5.0, 10.06], [2.0, 7.49, 10.09], [0.0, 7.49, 11.53], [-2.01, 3.75, 12.22], [2.01, 6.24, 12.22], [0.0, 9.99, 12.94], [0.01, 7.47, 14.39], [1.98, 4.99, 14.36], [-0.01, 4.99, 15.9], [2.01, 6.23, 16.51], [-2.04, 3.72, 16.47], [-0.02, 7.42, 17.29], [-0.06, 4.98, 18.94], [-1.97, 2.54, 18.63], [0.22, 3.88, 31.09], [1.67, 7.19, 30.37], [-1.26, 7.2, 30.33], [0.22, 2.23, 30.5], [2.94, 5.88, 30.41], [0.19, 9.55, 30.16], [-1.13, 4.6, 30.24], [1.61, 4.53, 30.24], [0.21, 7.82, 29.48], [-2.48, 6.09, 28.55], [2.89, 6.1, 28.53], [0.21, 6.11, 28.58], [-1.13, 4.78, 28.4], [0.2, 3.46, 28.2], [-1.14, 8.43, 28.24], [-2.48, 3.46, 28.2], [0.22, 1.74, 27.4], [1.55, 5.03, 26.61], [-1.15, 5.04, 26.58], [-3.81, 5.02, 26.59], [2.88, 3.69, 26.43], [0.2, 7.35, 26.27], [-1.16, 2.35, 26.3], [1.55, 2.35, 26.25], [0.22, 5.66, 25.46], [-2.48, 3.85, 24.72], [2.82, 3.94, 24.61], [0.17, 3.96, 24.64], [-1.14, 2.57, 24.47], [0.17, 1.23, 24.36], [-1.12, 6.29, 24.34], [1.53, 6.25, 24.22], [0.2, 9.47, 23.56], [1.51, 2.82, 22.79], [-1.02, 2.85, 22.66], [0.11, 7.85, 22.51], [-1.22, 6.5, 22.51], [0.06, 5.2, 22.13], [3.11, 5.24, 22.3], [-2.41, 5.06, 22.59], [0.37, 3.53, 21.52], [1.61, 6.59, 20.95], [-1.76, 6.39, 20.73], [-0.08, 2.19, 20.4], [2.96, 5.55, 20.49], [-0.04, 7.72, 19.87], [-2.03, 3.93, 20.57], [1.93, 4.01, 20.58]], "largest_force_eV_per_A": 0.015}, "notes_on_the_results": {"warnings": ["The joined cell has rearranged, moving an atom of Ni in Ni₃N by 1.4 Å, and another search could end elsewhere.", "The crystals have begun to react or mix, and the values include that. These atoms have lost at least half of their shortest bonds to their own crystal, and are bonded to the other: 2 Ni of Ni₃N (from N to Cu)."]}, "run_times": ["structure search with the learned potential PET-MAD and D3 (84 atoms): 250 s on 16 vCPUs (AMD EPYC).", "r²SCAN+rVV10 relaxation of a slab in our DFT code, 7 runs (36 to 84 atoms): 48 to 446 s each on 16 vCPUs (AMD EPYC, Intel Xeon).", "r²SCAN+rVV10 single point of a slab in our DFT code, 7 runs (36 to 84 atoms): 54 to 245 s each on 16 vCPUs (AMD EPYC, Intel Xeon)."]}